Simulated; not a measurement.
{"formula": "Mg2FeIrO6", "space_group": "R3", "property": "magnetic ground state among collinear orders", "method": {"name": "r²SCAN+U (U = 2.5 eV on Fe)", "program": "The DFT code, and the DFT code for spin–orbit coupling, in r²SCAN's locally collinear form", "known_error": "On oxides and halides with a U in our tests, it told rightly whether a magnet has a net moment or is an antiferromagnet in 158 of 184, missed measured ordered moments by 0.3 μB on average, and gave an order to 10 of 11 that really have none. Its competing phases and elements may have used one too. Put on one zero, their energies agreed within 0.13 meV per atom in nine of ten, but about one magnetic run in fifty ended in another state."}, "notes": ["The moments are spins alone, and a site's is that within a sphere whose radius is about 0.4 of its atom's shortest bond. That holds only a third to three quarters of a 4d or 5d ion's spin.", "A label such as O1 counts that element's sites, in the structure's order.", "The values with spin–orbit coupling rest on a further run, with no atom moved and the spins started along c. All the others leave it out.", "The polarisation is averaged over about 0.1 eV.", "The ground state's two gaps alone don't show whether spin–orbit coupling has inverted the bands.", "The magnetic orders were compared without spin–orbit coupling, which is strong on Ir, and can change which is lowest."], "caution": "Some of these results are doubtful; see the notes after them.", "structure": {"cell": {"a": 5.106, "c": 13.697}, "sites": [["Mg", "3a", 0, 0, 0], ["Mg", "3a", 0, 0, 0.4951], ["Fe", "3a", 0, 0, 0.2091], ["Ir", "3a", 0, 0, 0.6997], ["O", "9b", 0.0382, 0.3471, 0.7714], ["O", "9b", 0.0396, 0.6816, 0.2732]], "relaxed_in": "r²SCAN+U (U = 2.5 eV on Fe)", "starting_structure": "a calculated one from the Alexandria database"}, "values": {"magnetic_order": "ferrimagnetic", "kind_of_order_is_decided_in_this_method": false, "net_moment_μB_per_formula_unit": 3.0, "magnetisation_T": 0.34, "site_moments_μB": {"Fe": 3.85, "Ir": -0.72, "O1": [-0.02, -0.05, -0.17], "O2": [0.07, 0.04, 0.01]}, "spin_polarisation_at_fermi_level_percent": 100, "whole_band_gap_of_the_insulating_spin_eV": 1.68, "with_spin_orbit": {"sizes_of_spin_moments_μB": {"Fe": 3.86, "Ir": 0.64, "O": {"from": 0.02, "to": 0.15}}, "net_spin_moment_μB_per_formula_unit": 3.25}, "without_it_on_the_same_k_points": {"sizes_of_spin_moments_μB": {"Fe": 3.85, "Ir": 0.72, "O": {"from": 0.01, "to": 0.17}}, "net_spin_moment_μB_per_formula_unit": 3.0}, "list_of_orders": [{"order": "the ground state's order (spins opposed in all of the Fe–Ir pairs at 3.62 Å, all at 3.65 Å, all at 3.68 Å and all at 3.81 Å)", "energy_meV_per_magnetic_atom": -127}, {"order": "spins opposed in all of the Fe–Ir pairs at 3.62 Å, all at 3.65 Å, all at 3.68 Å and none at 3.81 Å", "energy_meV_per_magnetic_atom": -82}, {"order": "spins opposed in all of the Fe–Ir pairs at 3.62 Å, none at 3.65 Å, none at 3.68 Å and 1/3 at 3.81 Å", "energy_meV_per_magnetic_atom": -73}, {"order": "spins opposed in none of the Fe–Ir pairs at 3.62 Å, all at 3.65 Å, all at 3.68 Å and 1/3 at 3.81 Å", "energy_meV_per_magnetic_atom": -60}, {"order": "parallel spins", "energy_meV_per_magnetic_atom": 0}]}, "ground_state": {"method": "r²SCAN+U", "program": "The DFT code, and the DFT code for spin–orbit coupling, in r²SCAN's locally collinear form", "energy_above_hull_meV_per_atom": 64}, "notes_on_the_results": {"notes": ["By their coarse meshes of k-points, the list's energies can be several meV off.", "The magnetic order is undecided, since the states that were compared may fill their orbitals differently. The values are for the one that ends lowest. Spins are opposed in all of the Fe–Ir pairs at 3.65 Å and in all at 3.81 Å.", "This is the lowest state found from 21 collinear starts. The list's distances and energies, per Fe or Ir atom, are from rougher runs with fewer k-points, on one structure close to the final one. With the two compared states relaxed and with the full k-points, this state lies 103 meV per Fe or Ir atom below parallel spins. The list leaves out further states, from −58 up.", "Parallel spins weren't found with it split alike, so the difference between the two isn't a coupling of spins alone.", "A distortion to a lower symmetry strains the crystal by up to 0.6% and shifts atoms by up to 0.04 Å, which is averaged out in the structure that is given. Before that averaging, Ir has 6 O at 1.90 to 2.02 Å; Fe has 6 O at 1.93 to 2.17 Å.", "The electrons with a U may settle in several states, and this is the lowest that a search found in this cell.", "It is a half-metal, with its gap in the minority spin.", "The crystal comes out as a metal with its U, which suits insulators: a U favours moments, and an order of charges or orbitals that would open a gap can be missed.", "That build's U acts on slightly different orbitals, and its runs started from the ground state's moments, but not from its filling of the orbitals. The run with the coupling has a gap of 0.09 eV, and the ground state has none without it, where one under 0.05 eV counts as none. The spins' common axis was held where it started, and another may be lower in energy.", "With spin–orbit coupling, Ir's spin density can point many ways within each atom, and r²SCAN has no unique form for that. The run with it takes the locally collinear form, which follows the spin's direction at each point. The gap and Ir's spin can depend strongly on that choice, and on the code. The projected form, which is the DFT code's default and takes only the spin along one axis, tends to give narrower gaps, and the multicollinear form wider ones. None is known to be the most accurate.", "The integral of the spin density's size, whatever its direction, is 5.81 μB per formula unit with the coupling and 5.95 without it."]}}